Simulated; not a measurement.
{"formula": "Sr2Au2Sb", "space_group": "C2/m", "property": "optical response and colour of a metal", "method": {"name": "r²SCAN+rVV10", "program": "dft", "known_error": "In our tests on 21 metals, its reflectance near 633 nm missed the measured one by 4 percentage points in the median, but by 19 to 28 in copper, TiN and AuAl₂, and in an earlier test by 38 in VN."}, "notes": ["The spectrum is that of independent particles, without local fields or spin–orbit coupling. The free electrons' damping isn't calculated, but taken as 0.1 eV. The transitions between bands are smeared by 0.1 eV, and their lifetimes, which would smooth peaks and dips, are left out.", "A reflectance is a flat surface's at normal incidence, and the colour is that of its mirror reflection in daylight. They and ε are means over polarisations. The film is free-standing and has that mean ε, and the sunlight is AM1.5G. The sphere is far smaller than the wavelength, and a value for a range is a mean over photon energy. The dip is the lowest clear local minimum from 390 to 750 nm, and its place is only rough.", "r²SCAN+rVV10 puts the filled d bands of Au too high, so any transitions from them begin too low, in a true metal by some tenths of an eV.", "The lowest plasmon is taken as the first energy at which ε₁ rises through zero with an ε₂ under 2, or under 5 if that zero is sharp. The strongest peak of energy loss can lie far higher. Over 8 eV ε₁ often grazes zero, so the plasmon can be many eV wide, and another zero could have counted. Its energy hasn't been tested against measurement."], "structure": {"cell": {"a": 11.661, "b": 4.574, "c": 12.141, "beta": 117.43}, "sites": [["Sr", "4i", 0.0482, 0, 0.3622], ["Sr", "4i", 0.1941, 0, 0.1005], ["Au", "4i", 0.3726, 0, 0.4153], ["Au", "4i", 0.4738, 0, 0.1062], ["Sb", "4i", 0.2645, 0, 0.6833]], "relaxed_in": "r²SCAN+rVV10", "starting_structure": "a calculated one from the Alexandria database"}, "values": {"unscreened_plasma_energy_of_free_electrons_eV": 2.31, "least_unscreened_plasma_energy_over_polarisations_eV": 1.23, "polarisation_of_plasmon_and_onset": "in the direction in which the crystal conducts best", "lowest_plasmon_eV": 11.44, "interband_onset_eV": null, "reflectance_percent": {"450 nm": 46, "550 nm": 41, "633 nm": 42, "650 nm": 42}, "permittivity_at_633_nm": {"ε1": 6.1, "ε2": 13}, "dip_in_reflectance": {"wavelength_nm": 550, "reflectance_percent": 41}, "interband_ε2": {"0.5 eV": 14, "0.75 eV": 11, "1 eV": 10, "1.25 eV": 16, "1.5 eV": 14, "2 eV": 13, "3 eV": 9.7, "5 eV": 5.0}, "colour_CIELAB": {"L*": 71, "a*": 1, "b*": -4, "C*": 4}, "sunlight_absorbed_by_an_opaque_piece_percent": 57, "daylight_through_a_10_nm_film_percent": 33, "width_of_hyperbolic_range_eV": 0.07, "absorption_of_a_small_sphere_in_water_um2_per_um3": {"400 to 700 nm": 17, "700 to 1350 nm": 5.0}, "mean_interband_ε2_from_800_to_2500_nm": 13}, "ground_state": {"method": "r²SCAN+rVV10", "program": "dft", "energy_above_hull_meV_per_atom": 96, "magnetic_order": "none"}, "notes_on_the_results": {"notes": ["The free electrons' plasma energy is 2.31 eV (3.0 along b, 2.4 at 48° from a and 1.2 at 21° from c). The plasmon is given for light polarised in the direction in which the crystal conducts best. That polarisation's ε₁ first rises through zero at 0.79 eV, but with an ε₂ of 8.0 that is too damped to count as a plasmon. The lowest zero that is sharp, or has little loss, is the plasmon at 11.44 eV.", "Up to 8 eV, the mean ε₂ of the transitions between bands has a local peak of 16 at 1.3 eV. For light polarised in the direction in which the crystal conducts best, the ε₂ of the transitions between bands is already over 1 at 0.3 eV, the lowest energy that is looked at, so no onset is given. A clear window, in which it stays under 1 just above the plasmon, is looked for only where the plasmon lies under 5 eV.", "At 633 nm, depending on the polarisation, the reflectance runs from 39 to 45%, a contrast of 6 points.", "The absorption of a small sphere of it in water has no strong, clear peak between 0.5 and 5 eV, but rises to 73 μm² per μm³ by 5 eV. The sphere's plasmon needs ε₁ near −3.5 and a small ε₂.", "From 0.48 eV to 0.55 eV the crystal is hyperbolic: ε₁ is negative for one polarisation and positive for another, and in both larger in size than ε₂. The loss matters least at 0.51 eV, where ε is −17 + 14i along b and 11 + 8.5i at 19° from c. Its lower end is set by the positive ε₁, and just beyond it ε is 9.7 + 9.8i at 12° from c. Its upper end is set by the negative ε₁, and just beyond it ε is −12 + 13i along b."]}, "run_times": {"this_property": ["r²SCAN+rVV10 single point with independent-particle optics (10 atoms, 240 k-points, 173 bands, k·p interpolation between the k-points): 77 s on 16 vCPUs (Intel Xeon)."]}}